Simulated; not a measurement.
{"formula": "Cs2AgVCl6", "space_group": "C2/m", "property": "band gap", "method": {"name": "HSE06, without phonons or spin–orbit coupling", "program": "dft", "known_error": "In our tests on 44 magnetic insulators of 3d metals, HSE06 missed the measured gap, mostly an edge of absorption, by 0.7 eV on average, and was usually too wide."}, "notes": ["Whether the gap is direct is judged in the zone of the magnetic cell, which is twice as large as the crystal's primitive cell and folds its bands.", "Excitations within a partly filled d shell can absorb light far below this gap.", "The remaining notes are on the crystal's structure and ground state.", "r²SCAN+U+rVV10 can choose the wrong magnetic order, or give one to a crystal that really has none.", "With a U, an order of the d orbitals can distort a crystal far more than it really does."], "caution": "The crystal's structure or ground state is in some doubt; see the notes after the results.", "structure": {"cell": {"a": 12.326, "b": 7.123, "c": 6.357, "beta": 90.14}, "sites": [["Cs", "4i", 0.3334, 0, 0.2391], ["Ag", "2a", 0, 0, 0], ["V", "2c", 0, 0, 0.5], ["Cl", "4i", 0.161, 0, 0.7175], ["Cl", "8j", 0.0811, 0.2426, 0.2871]], "relaxed_in": "r²SCAN+U+rVV10 (U = 1 eV on V)", "starting_structure": "a calculated one, made by putting other elements into a structure from the Materials Project or the Crystallography Open Database and relaxing it with the learned potential PET-OMat"}, "values": {"band_gap_eV": 2.52, "gap_type": "indirect, but nearly direct", "least_direct_gap_eV": 2.55, "sizes_of_the_largest_moments_within_atomic_spheres_μB": {"V": 1.76}}, "ground_state": {"method": "r²SCAN+U+rVV10", "program": "dft", "energy_above_hull_meV_per_atom": 0, "band_gap_eV": 1.23, "magnetic_order": "antiferromagnetic", "kind_of_order_is_decided_in_this_method": false}, "notes_on_the_results": {"notes": ["The remaining notes are on the crystal's structure and ground state.", "The crystal's structure is within 0.1 Å of space group P-3m1.", "The crystal's relaxation began in space group P-3m1 with 10 atoms in the primitive cell, and didn't keep that symmetry.", "The magnetic order is undecided, since the lowest states are too close to rank with confidence.", "The gap depends on the order: in r²SCAN+U+rVV10 and on the same k-points, another state, with a net moment of 2.0 μB per formula unit, has a gap that is 0.11 eV narrower."]}, "run_times": {"this_property": ["HSE06 single point with band energies (20 atoms, 18 k-points, bands at 5 k-points, spin-polarised): 4.1 min on 16 vCPUs (Intel Xeon)."]}}